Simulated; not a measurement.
{"formula": "Hf4BiAsP2", "space_group": "P-6m2", "property": "electric field gradients and quadrupole couplings", "method": {"name": "r²SCAN", "program": "dft", "known_error": "In our tests on 74 crystals, 83 quadrupole couplings of various elements lay typically 10% from the measured ones, and within 25% four times in five, though small ones can be far off."}, "notes": ["The gradients are for atoms at rest. Vzz is the tensor's principal value of largest size. A coupling is the size of eQVzz/h, for the isotope's tabulated quadrupole moment Q (Stone, IAEA, INDC(NDS)-0833, 2021, and for Bi arXiv:2503.19488). A site's number counts its element's sites in the structure's order. The gradients are calculated with harder PAW data than usual, which can change the gradients at elements other than Bi by about a tenth.", "Spin–orbit coupling is left out, which can move the gradients at and beside Hf and Bi. In our tests it moved some heavy elements' by next to nothing, and Bi's in Bi₂Se₃ by over half."], "caution": "Some of these results are doubtful; see the notes after them.", "values": {"sites": {"Hf1": {"Vzz_1e21_V_per_m2": -7.86, "asymmetry": 0.0, "isotope": "177Hf", "quadrupole_coupling_size_MHz": 640, "highest_NQR_line_MHz": 137}, "Hf2": {"Vzz_1e21_V_per_m2": -2.1, "asymmetry": 0.0, "isotope": "177Hf", "quadrupole_coupling_size_MHz": 171, "highest_NQR_line_MHz": 36.6}, "Bi": {"Vzz_1e21_V_per_m2": -8.85, "asymmetry": 0.0, "Vzz_axis": "along c", "isotope": "209Bi", "quadrupole_coupling_size_MHz": 90.3, "highest_NQR_line_MHz": 15.0}, "As": {"Vzz_1e21_V_per_m2": -1.57, "asymmetry": 0.0, "isotope": "75As", "quadrupole_coupling_size_MHz": 11.8, "highest_NQR_line_MHz": 5.91}, "P": {"Vzz_1e21_V_per_m2": 0.43, "asymmetry": 0.0}}}, "structure": {"cell": {"a": 3.767, "c": 12.985}, "sites": [["Hf", "2g", 0, 0, 0.3678], ["Hf", "2h", "1/3", "2/3", 0.1584], ["Bi", "1a", 0, 0, 0], ["As", "1d", "1/3", "2/3", 0.5], ["P", "2i", "2/3", "1/3", 0.2612]], "relaxed_in": "r²SCAN", "starting_structure": "a calculated one from the Open Quantum Materials Database"}, "ground_state": {"method": "r²SCAN", "program": "dft", "energy_above_hull_meV_per_atom": 6, "magnetic_order": "none"}, "notes_on_the_results": {"notes": ["By Löwdin's projections, Bi's p orbital along the axis of Vzz holds 1.26 electrons, and the two across it 1.19 each on average. These counts move charge from anions to cations, so they compare only between sites with like neighbours, and to about 0.03 electron. In our tests an imbalance of under 0.2 electron followed the gradient poorly.", "At Hf1, Hf2, As and P, a coarser mesh of k-points may change the gradient by up to a quarter, or by 0.04 × 10²¹ V/m² where it is small."]}, "run_times": {"this_property": ["r²SCAN single point with electric field gradients (8 atoms, 3,388 k-points, 800 eV cutoff): 55 s on 16 vCPUs (AMD EPYC).", "r²SCAN single point with electric field gradients (8 atoms, 1,445 k-points, 800 eV cutoff): 1.7 min on 4 vCPUs (AMD EPYC).", "r²SCAN single point (8 atoms, 676 k-points): 41 s on 4 vCPUs (AMD EPYC).", "Together these used 24 vCPU-minutes."]}}